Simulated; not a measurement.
{"formula": "C4H14N2O6P2Zn2", "space_group": "P2_1/c", "property": "spin–orbit splittings at the band edges", "method": {"name": "r²SCAN with spin–orbit coupling", "program": "dft", "known_error": "In our tests on 11 semiconductors with no atom heavier than tellurium, r²SCAN's split-off energies were typically 5% under the measured ones (in Carrier and Wei, arXiv:cond-mat/0403409), while its gaps are usually too narrow, and its spin splittings have had only one test against measurement (Sakano et al., arXiv:1205.3005)."}, "notes": ["The bands, and so the gap, were made self-consistent with spin–orbit coupling, with no atom moved.", "The crystal has an inversion, which with time reversal keeps every level twofold, so no band's spins are split.", "Coordinates of k are in the reciprocal axes of the conventional cell.", "The remaining notes are on the crystal's structure and ground state.", "The gap in r²SCAN+rVV10 is typically 20 to 30% too narrow, by our tests."], "caution": "The crystal's structure or ground state is in some doubt; see the notes after the results.", "values": {"r²SCAN_gap_without_the_coupling_eV": 5.78, "r²SCAN_gap_with_the_coupling_eV": 5.78, "valence_top_at": "Γ", "conduction_bottom_at": "zone-boundary point k = (0.5, 0, 0)", "valence_spin_splitting_meV": 0, "valence_spin_splitting_coefficient_α_eV_Å": 0, "conduction_spin_splitting_meV": 0, "conduction_spin_splitting_coefficient_α_eV_Å": 0}, "structure": {"cell": {"a": 8.289, "b": 8.046, "c": 7.929, "beta": 94.73}, "sites": [["N", "4e", 0.2113, 0.1457, 0.4383], ["H", "4e", 0.1434, 0.2515, 0.4301], ["H", "4e", 0.2077, 0.1064, 0.5606], ["H", "4e", 0.3497, 0.6587, 0.3679], ["H", "4e", 0.372, 0.2415, 0.2749], ["H", "4e", 0.3864, 0.5918, 0.1105], ["H", "4e", 0.4224, 0.2103, 0.9892], ["H", "4e", 0.4588, 0.5445, 0.8129], ["Zn", "4e", 0.1014, 0.5264, 0.7868], ["C", "4e", 0.3786, 0.1904, 0.4027], ["C", "4e", 0.4944, 0.0437, 0.4146], ["P", "4e", 0.1973, 0.6146, 0.419], ["O", "4e", 0.0945, 0.7286, 0.9213], ["O", "4e", 0.1282, 0.0121, 0.7873], ["O", "4e", 0.2301, 0.5375, 0.5938]], "relaxed_in": "r²SCAN+rVV10", "starting_structure": "a measured one from the Crystallography Open Database"}, "ground_state": {"method": "r²SCAN+rVV10", "program": "dft", "energy_above_hull_meV_per_atom": 63, "magnetic_order": "none"}, "notes_on_the_results": {"notes": ["Without the coupling, neither edge is a threefold level that lies clear of the other bands, so no split-off energy is given.", "The remaining notes are on the crystal's structure and ground state.", "Its volume ends 6% smaller than in the measured structure from which it began."]}, "run_times": {"this_property": ["r²SCAN single point, 2 runs (60 atoms): 9 s (3×3×3 k-mesh) and 20 s (90 k-points) on 16 vCPUs (AMD EPYC).", "r²SCAN single point with band energies, 2 runs (60 atoms, 3×3×3 k-mesh): 16 s (bands at 22 k-points) and 35 s (bands at 65 k-points) on 16 vCPUs (AMD EPYC).", "r²SCAN+SOC single point with band energies (60 atoms, 3×3×3 k-mesh, with a search for the band edges over many further k-points): 37 s on 16 vCPUs (AMD EPYC).", "Together these used 31 vCPU-minutes."]}}